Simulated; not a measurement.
{"formula": "BaPd3F9", "space_group": "C222_1", "property": "Bader charges", "method": {"name": "r²SCAN, with Bader's analysis of the density", "program": "our DFT code", "known_error": "In our tests on over 100 crystals, our DFT code's and VASP's mean charges of an element differed by 0.01 e in the median, and by about 0.3 e at most, in perchlorates, where our DFT code's match a calculation with all the electrons."}, "notes": ["Sites are numbered by element in the order of the structure's list, and are given only where an element's atoms differ by 0.05 e or more.", "A Bader charge is not an oxidation state: in a salt it's usually smaller, and in an alloy it also counts how the atoms share the space.", "Our own script averages the atoms' charges, and gives any maximum of the density on a bond between two like atoms of a non-metal or metalloid to those atoms.", "The remaining notes are on the crystal's structure and ground state.", "r²SCAN can choose the wrong magnetic order, or give one to a crystal that really has none."], "caution": "The crystal's structure or ground state is in some doubt; see the notes after the results.", "values": {"mean_charges_e": {"Ba": 1.77, "Pd": 1.34, "F": -0.64}, "charges_of_unlike_sites_e": {"Pd1": 1.39, "Pd2": 1.31, "F1": -0.53, "F2": -0.63, "F3": -0.71, "F4": -0.66, "F5": -0.63}, "mean_basin_volumes_Å3": {"Ba": 25.3, "Pd": 15.2, "F": 14.7}}, "structure": {"cell": {"a": 8.093, "b": 12.876, "c": 7.939}, "sites": [["Ba", "4b", 0, 0.0993, 0.25], ["Pd", "4b", 0, 0.7981, 0.25], ["Pd", "8c", 0.0948, 0.3995, 0.3905], ["F", "4a", 0.5538, 0, 0], ["F", "8c", 0.0114, 0.2836, 0.9957], ["F", "8c", 0.0055, 0.0844, 0.5769], ["F", "8c", 0.2052, 0.4762, 0.6943], ["F", "8c", 0.2329, 0.2942, 0.2785]], "relaxed_in": "r²SCAN", "starting_structure": "a calculated one from the Alexandria database"}, "ground_state": {"method": "r²SCAN", "program": "our DFT code", "energy_above_hull_meV_per_atom": 85, "magnetic_order": "antiferromagnetic"}, "notes_on_the_results": {"notes": ["The remaining notes are on the crystal's structure and ground state.", "Without a U, the gap in r²SCAN of a compound with moments on an open d shell can be several times too narrow."]}, "run_times": {"this_property": ["Our DFT code, r²SCAN single point with Bader charges (52 atoms, 64 k-points, spin-polarised): 1.9 min on 16 vCPUs (AMD EPYC)."]}}